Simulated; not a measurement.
{"material": "amorphous Ta₀.₇Ca₀.₃O₂.₀₅ on monolayer WS₂", "family": "amorphous insulators on monolayer channels", "design": {"channel": "WS2", "host": "Ta", "guest": "Ca", "share": 0.3, "nitrogen": 0}, "what": "one periodic stack of amorphous Ta₀.₇Ca₀.₃O₂.₀₅ and monolayer WS₂, with two interfaces", "formula": "Ca11Ta26W12H8O80S24", "method": "A stack is periodic, with one perfect trigonal prismatic sheet of 12 formula units between the two faces of a film of the insulator. The film was melted and quenched alone by the learned potential PET-MAD, with every mass set to 25 u, and four hydrogens on each face, which extra anions balance (two H₂O in an oxide). Restraints kept it within 21 Å, the anions apart, and each hydrogen on an anion near its face. That potential, with D3's dispersion, laid the sheet on the film and set the stack's height. Then r²SCAN+rVV10 relaxed its atoms for up to about eight steps at Γ, and r²SCAN at one other k-point lined up the sheet and the film's middle by the potentials at their atoms. The insulator's edges are medians over 6 cells of the glass alone, which PET-MAD quenched and r²SCAN relaxed. They are from PBE0 with 1/ε∞ of exact exchange, in one snapshot of PET-MAD's zero-point and 300 K vibrations. The sheet is cut from the 2H crystal, as r²SCAN+rVV10 relaxes that. Its edges are the free sheet's in HSE06, each moved as spin–orbit coupling moves r²SCAN's. The code is our DFT code, but for the crystal, the spin–orbit shifts and the glass's ε∞, which are VASP's.", "check_against_measurements": {"summary": "This method failed its check, against 20 barriers for holes by photoemission on MoS₂ and WS₂ of one or more layers. A change of insulator was 1.31 eV off (root mean square), where 0.5 was allowed and predicting no change gives 1.28. The values were 1.0 eV off, and the worst, one each of TiO₂ and ZnO, 2.5 eV. Three changes of channel on silica were 0.95 eV off, against 0.57. Six conduction edges by internal photoemission were from 0.4 eV too low to 1.4 eV too high. These figures are from before hydrogen was tethered to the anions in the melt. The channel's gap, which the barrier for electrons subtracts, is unchecked, as are the density, the permittivity and the bonds.", "properties": {}}, "caveats": ["The barriers rest on the dipoles of the film's faces, which the potential and the assumed amount of hydrogen set, and the standard errors leave that out. The potential feels no long-range field, and nothing keeps a film unpolarised. So a stack's barriers are for the film's middle, between faces whose own can differ by 2 eV. An insulator that is grown on a sheet may meet it quite differently, and its screening of the sheet's gap isn't included.", "A stack has a gap if r²SCAN gives it over 0.3 eV at its one k-point. The others are averaged in, and the mean is unsound if they are the majority.", "By our own rule, a cell is partly crystallised if its cations' strongest Bragg peak is over half a perfect crystal's. Glassy ones have 0.15 to 0.4 of it, and some lie between.", "The hybrid's gaps of these glasses can miss those of real films by about 2 eV either way. Silica's is 9.9 eV against a measured 8.9 (Afanas'ev and Stesmans, 2000).", "The quick quench leaves defects in some films, such as molecules of water, or silicon with under four anions."], "this_stack": {"electron_barrier_ev": 1.489, "hole_barrier_ev": 2.445, "r2scan_gap_at_one_k_point_ev": 2.437}, "mean_of_all_stacks": {"electron_barrier_ev": 1.362, "hole_barrier_ev": 2.572, "percent_with_a_gap": 100.0}, "partly_crystallised": false, "strongest_bragg_peak_of_the_cations": 0.238, "closest_pair_across_without_hydrogen": {"atoms": "S–O", "angstrom": 2.97}, "hydrogens_on_no_anion": 0, "quench_ps": 14.4, "structure_from_learned_potential": {"lattice_angstrom": [[10.97, 0.0, 0.0], [-5.485, 9.5, 0.0], [0.0, 0.0, 24.012]], "sites_fractional": [["W", 0.1565, 0.6666, 0.063], ["S", 0.8224, 0.3326, 0.9983], ["S", 0.8236, 0.3342, 0.1281], ["W", 0.3232, 0.9993, 0.0629], ["S", 0.9899, 0.6654, 0.9976], ["S", 0.9897, 0.6668, 0.1278], ["W", 0.1554, 0.1662, 0.0623], ["S", 0.8226, 0.8331, 0.9973], ["S", 0.8238, 0.8334, 0.1279], ["W", 0.3237, 0.5007, 0.0637], ["S", 0.9892, 0.1671, 0.9976], ["S", 0.9905, 0.167, 0.1279], ["W", 0.4905, 0.8332, 0.0632], ["S", 0.1578, 0.4998, 0.9985], ["S", 0.1561, 0.5, 0.1282], ["W", 0.4899, 0.3332, 0.0629], ["S", 0.1574, 0.0005, 0.9972], ["S", 0.1552, 0.9987, 0.1268], ["W", 0.6567, 0.6668, 0.0629], ["S", 0.3222, 0.3348, 0.9989], ["S", 0.323, 0.3322, 0.1271], ["W", 0.8233, 0.9998, 0.0629], ["S", 0.4893, 0.6662, 0.9981], ["S", 0.4911, 0.667, 0.1282], ["W", 0.657, 0.1662, 0.0634], ["S", 0.3237, 0.8329, 0.9981], ["S", 0.3233, 0.8332, 0.1283], ["W", 0.823, 0.4999, 0.0629], ["S", 0.4909, 0.1661, 0.9987], ["S", 0.4893, 0.1664, 0.128], ["W", 0.9889, 0.8323, 0.0622], ["S", 0.6556, 0.4997, 0.9982], ["S", 0.6563, 0.4997, 0.128], ["W", 0.9895, 0.3328, 0.0629], ["S", 0.6565, 1.0, 0.9979], ["S", 0.6568, 0.9997, 0.1282], ["O", 0.8286, 0.5175, 0.6953], ["Ca", 0.2165, 0.1622, 0.8331], ["O", 0.7405, 0.9035, 0.5988], ["O", 0.8908, 0.3265, 0.4412], ["O", 0.2897, 0.1141, 0.3393], ["Ta", 0.613, 0.6835, 0.768], ["O", 0.9978, 0.4707, 0.8949], ["Ta", 0.3656, 0.8152, 0.779], ["O", 0.3077, 0.1968, 0.5875], ["O", 0.1515, 0.6462, 0.3606], ["Ta", 0.8315, 0.041, 0.3195], ["O", 0.0958, 0.2593, 0.4612], ["O", 0.4477, 0.6322, 0.5882], ["Ta", 0.8758, 0.9766, 0.7467], ["Ta", 0.5228, 0.678, 0.306], ["Ca", 0.3073, 0.3456, 0.5198], ["O", 0.5014, 0.8373, 0.5052], ["Ca", 0.1933, 0.4859, 0.8456], ["O", 0.6037, 0.5045, 0.7641], ["Ta", 0.8871, 0.7749, 0.447], ["Ta", 0.7638, 0.1694, 0.7707], ["O", 0.7004, 0.6744, 0.6282], ["Ta", 0.1553, 0.7536, 0.4197], ["Ta", 0.0656, 0.3639, 0.6273], ["O", 0.2773, 0.366, 0.2471], ["Ca", 0.2176, 0.4851, 0.4061], ["O", 0.8625, 0.6618, 0.2919], ["O", 0.6991, 0.841, 0.3042], ["O", 0.3034, 0.9057, 0.7119], ["O", 0.5083, 0.0166, 0.3079], ["O", 0.5502, 0.934, 0.6105], ["Ta", 0.207, 0.0148, 0.5385], ["O", 0.4801, 0.1052, 0.6558], ["O", 0.3525, 0.9754, 0.806], ["O", 0.5655, 0.3785, 0.6403], ["O", 0.1597, 0.8658, 0.2612], ["O", 0.2978, 0.1325, 0.7178], ["O", 0.3538, 0.4107, 0.8169], ["O", 0.8129, 0.4607, 0.5703], ["Ca", 0.1451, 0.1168, 0.4026], ["O", 0.7804, 0.0547, 0.4966], ["Ta", 0.9097, 0.1737, 0.4369], ["O", 0.0882, 0.2524, 0.861], ["O", 0.7348, 0.0278, 0.3857], ["O", 0.53, 0.5101, 0.3023], ["O", 0.0456, 0.7625, 0.7247], ["Ta", 0.999, 0.5716, 0.7393], ["O", 0.4073, 0.7762, 0.6816], ["O", 0.6921, 0.4371, 0.8771], ["O", 0.4034, 0.6795, 0.2543], ["O", 0.5612, 0.9993, 0.7578], ["O", 0.2884, 0.1469, 0.2367], ["O", 0.5328, 0.3472, 0.5247], ["O", 0.6638, 0.2473, 0.7338], ["Ca", 0.7231, 0.3571, 0.4832], ["Ta", 0.5234, 0.413, 0.8368], ["Ta", 0.4946, 0.2281, 0.5845], ["O", 0.3087, 0.7457, 0.8573], ["O", 0.9177, 0.5884, 0.8064], ["O", 0.1084, 0.8468, 0.4926], ["O", 0.1562, 0.4629, 0.5634], ["O", 0.0619, 0.0189, 0.7658], ["O", 0.8065, 0.7915, 0.7827], ["O", 0.8909, 0.2028, 0.6001], ["O", 0.9877, 0.1913, 0.3588], ["Ta", 0.5584, 0.7575, 0.6456], ["O", 0.3246, 0.9228, 0.3984], ["Ta", 0.7222, 0.0675, 0.5679], ["Ta", 0.3655, 0.3067, 0.3026], ["O", 0.8046, 0.0283, 0.8073], ["Ta", 0.8484, 0.4207, 0.8508], ["O", 0.0303, 0.0049, 0.5589], ["Ta", 0.1344, 0.9501, 0.7017], ["Ta", 0.4648, 0.1122, 0.7418], ["O", 0.7228, 0.6724, 0.4075], ["O", 0.4032, 0.2739, 0.8958], ["Ta", 0.0073, 0.8378, 0.3021], ["Ta", 0.3552, 0.6707, 0.5275], ["O", 0.941, 0.6254, 0.4424], ["Ca", 0.312, 0.8005, 0.2955], ["O", 0.4956, 0.6057, 0.6998], ["Ta", 0.7577, 0.5323, 0.6289], ["O", 0.8128, 0.758, 0.5188], ["O", 0.9399, 0.7129, 0.6071], ["O", 0.3754, 0.5508, 0.4774], ["O", 0.7678, 0.1248, 0.2688], ["O", 0.2615, 0.7448, 0.5823], ["O", 0.8755, 0.141, 0.7138], ["Ta", 0.8815, 0.8465, 0.5938], ["Ca", 0.0379, 0.6243, 0.5455], ["O", 0.0415, 0.4903, 0.6702], ["O", 0.6464, 0.1842, 0.555], ["Ca", 0.3911, 0.3715, 0.7025], ["O", 0.0488, 0.8468, 0.3804], ["Ta", 0.4608, 0.1098, 0.3593], ["O", 0.9169, 0.9581, 0.4317], ["O", 0.9622, 0.9387, 0.6694], ["O", 0.1914, 0.6386, 0.7635], ["O", 0.3821, 0.019, 0.557], ["O", 0.531, 0.2845, 0.3093], ["O", 0.2025, 0.6561, 0.4733], ["O", 0.1889, 0.9317, 0.6264], ["O", 0.264, 0.1353, 0.4797], ["O", 0.2986, 0.3478, 0.3654], ["Ca", 0.7068, 0.4888, 0.3474], ["O", 0.602, 0.625, 0.8551], ["Ta", 0.3612, 0.8995, 0.633], ["O", 0.6899, 0.8496, 0.71], ["O", 0.5943, 0.2357, 0.4079], ["O", 0.9279, 0.3765, 0.778], ["O", 0.4855, 0.7398, 0.7944], ["O", 0.4416, 0.6913, 0.3705], ["O", 0.1867, 0.325, 0.6617], ["O", 0.4735, 0.2476, 0.7944], ["O", 0.9694, 0.9866, 0.2907], ["Ca", 0.6223, 0.8201, 0.4361], ["O", 0.7419, 0.2175, 0.8457], ["H", 0.2979, 0.4618, 0.2416], ["H", 0.2348, 0.1568, 0.2068], ["H", 0.2491, 0.0454, 0.2449], ["H", 0.6663, 0.0956, 0.276], ["H", 0.9897, 0.2019, 0.8703], ["H", 0.4488, 0.2309, 0.9158], ["H", 0.6969, 0.6693, 0.8695], ["H", 0.2609, 0.7868, 0.8764]]}, "structure_after_r2scan": {"lattice_angstrom": [[10.97, 0.0, 0.0], [-5.485, 9.5, 0.0], [0.0, 0.0, 24.012]], "sites_fractional": [["W", 0.1354, 0.6297, 0.0661], ["S", 0.8015, 0.2959, 0.0009], ["S", 0.803, 0.2965, 0.1317], ["W", 0.3023, 0.9627, 0.0664], ["S", 0.9687, 0.6302, 0.001], ["S", 0.9691, 0.6296, 0.1317], ["W", 0.1345, 0.1293, 0.0654], ["S", 0.8022, 0.796, 0.001], ["S", 0.8021, 0.7962, 0.1318], ["W", 0.3026, 0.4638, 0.0661], ["S", 0.9677, 0.1291, 0.0004], ["S", 0.9692, 0.13, 0.1314], ["W", 0.4694, 0.7962, 0.0664], ["S", 0.1368, 0.4634, 0.0007], ["S", 0.1356, 0.4631, 0.1315], ["W", 0.4688, 0.2958, 0.066], ["S", 0.1357, 0.9625, 0.0005], ["S", 0.1354, 0.9638, 0.1315], ["W", 0.6355, 0.6293, 0.0664], ["S", 0.3018, 0.2973, 0.0007], ["S", 0.3011, 0.2957, 0.1299], ["W", 0.8022, 0.9629, 0.0663], ["S", 0.4695, 0.6301, 0.0006], ["S", 0.4692, 0.6292, 0.1314], ["W", 0.6365, 0.1291, 0.0664], ["S", 0.3026, 0.7966, 0.0011], ["S", 0.3023, 0.7959, 0.1318], ["W", 0.8023, 0.4629, 0.0663], ["S", 0.4697, 0.1288, 0.0013], ["S", 0.4699, 0.129, 0.1313], ["W", 0.9689, 0.7963, 0.0664], ["S", 0.6352, 0.4628, 0.0012], ["S", 0.6349, 0.4622, 0.1318], ["W", 0.969, 0.2963, 0.0659], ["S", 0.6358, 0.9627, 0.0008], ["S", 0.6358, 0.9625, 0.132], ["O", 0.8166, 0.5228, 0.696], ["Ca", 0.1993, 0.1653, 0.8386], ["O", 0.7266, 0.896, 0.5927], ["O", 0.9036, 0.3551, 0.4419], ["O", 0.3207, 0.1401, 0.3429], ["Ta", 0.6074, 0.6863, 0.7663], ["O", 0.9832, 0.4684, 0.897], ["Ta", 0.3604, 0.8183, 0.7761], ["O", 0.3013, 0.197, 0.586], ["O", 0.1639, 0.6506, 0.3574], ["Ta", 0.8677, 0.0815, 0.3145], ["O", 0.1122, 0.2847, 0.4599], ["O", 0.4382, 0.6361, 0.5861], ["Ta", 0.8686, 0.9823, 0.7436], ["Ta", 0.5725, 0.7092, 0.3092], ["Ca", 0.3095, 0.3563, 0.5201], ["O", 0.5252, 0.8629, 0.5071], ["Ca", 0.1878, 0.4969, 0.8565], ["O", 0.5748, 0.4974, 0.7647], ["Ta", 0.9048, 0.8042, 0.4421], ["Ta", 0.7457, 0.166, 0.7706], ["O", 0.6925, 0.6738, 0.6248], ["Ta", 0.1574, 0.758, 0.4145], ["Ta", 0.0421, 0.3527, 0.6282], ["O", 0.3255, 0.3907, 0.2536], ["Ca", 0.2387, 0.5034, 0.4025], ["O", 0.9084, 0.7159, 0.2845], ["O", 0.7402, 0.8826, 0.3001], ["O", 0.2916, 0.9078, 0.7119], ["O", 0.535, 0.0353, 0.3096], ["O", 0.5434, 0.9351, 0.6117], ["Ta", 0.2009, 0.0159, 0.5366], ["O", 0.4735, 0.106, 0.6554], ["O", 0.3508, 0.9833, 0.8057], ["O", 0.559, 0.3785, 0.6392], ["O", 0.2104, 0.9051, 0.2639], ["O", 0.2851, 0.1302, 0.7069], ["O", 0.3472, 0.4238, 0.8438], ["O", 0.8092, 0.4558, 0.5715], ["Ca", 0.1638, 0.1465, 0.3991], ["O", 0.7924, 0.0759, 0.4918], ["Ta", 0.9265, 0.2045, 0.4352], ["O", 0.0658, 0.2569, 0.8538], ["O", 0.7679, 0.0624, 0.3806], ["O", 0.5778, 0.5386, 0.3046], ["O", 0.0348, 0.7627, 0.7219], ["Ta", 0.991, 0.5728, 0.7388], ["O", 0.3982, 0.7783, 0.6817], ["O", 0.682, 0.4346, 0.8741], ["O", 0.4524, 0.7036, 0.2568], ["O", 0.5508, 0.0026, 0.7534], ["O", 0.3639, 0.186, 0.2403], ["O", 0.5297, 0.3507, 0.5249], ["O", 0.6409, 0.2536, 0.7426], ["Ca", 0.7143, 0.349, 0.4841], ["Ta", 0.5091, 0.4125, 0.8393], ["Ta", 0.4884, 0.2271, 0.5839], ["O", 0.3022, 0.7548, 0.8552], ["O", 0.9182, 0.5944, 0.8079], ["O", 0.0989, 0.8462, 0.4898], ["O", 0.1275, 0.4542, 0.565], ["O", 0.0557, 0.0255, 0.7629], ["O", 0.8032, 0.7915, 0.7755], ["O", 0.8694, 0.1883, 0.5995], ["O", 0.016, 0.2347, 0.3581], ["Ta", 0.5521, 0.7604, 0.6447], ["O", 0.3306, 0.9208, 0.3931], ["Ta", 0.7074, 0.0586, 0.562], ["Ta", 0.4144, 0.3363, 0.3108], ["O", 0.7822, 0.0176, 0.8035], ["Ta", 0.8404, 0.4207, 0.8497], ["O", 0.0254, 0.0069, 0.5578], ["Ta", 0.1194, 0.9487, 0.6977], ["Ta", 0.4438, 0.1162, 0.7429], ["O", 0.7451, 0.7165, 0.397], ["O", 0.4052, 0.2482, 0.8935], ["Ta", 0.0552, 0.8877, 0.2991], ["Ta", 0.3679, 0.6952, 0.5249], ["O", 0.9421, 0.6435, 0.4235], ["Ca", 0.3464, 0.8138, 0.2986], ["O", 0.4897, 0.6078, 0.6976], ["Ta", 0.751, 0.5321, 0.6278], ["O", 0.8109, 0.7714, 0.5113], ["O", 0.93, 0.7114, 0.6018], ["O", 0.3787, 0.5661, 0.4781], ["O", 0.8061, 0.1661, 0.2623], ["O", 0.2638, 0.7494, 0.5802], ["O", 0.8677, 0.1496, 0.7138], ["Ta", 0.8718, 0.8445, 0.5888], ["Ca", 0.0397, 0.6146, 0.549], ["O", 0.0251, 0.4867, 0.6702], ["O", 0.6352, 0.1802, 0.5547], ["Ca", 0.3801, 0.37, 0.6965], ["O", 0.0754, 0.8809, 0.378], ["Ta", 0.4821, 0.1149, 0.3647], ["O", 0.9399, 0.9881, 0.4296], ["O", 0.9485, 0.938, 0.6656], ["O", 0.185, 0.6433, 0.7613], ["O", 0.3748, 0.0189, 0.5561], ["O", 0.5776, 0.3162, 0.3342], ["O", 0.2094, 0.6723, 0.4718], ["O", 0.1788, 0.9261, 0.6235], ["O", 0.2609, 0.1394, 0.479], ["O", 0.3365, 0.3771, 0.3698], ["Ca", 0.7752, 0.5468, 0.3445], ["O", 0.6093, 0.6331, 0.8525], ["Ta", 0.3551, 0.9035, 0.6339], ["O", 0.6823, 0.8552, 0.7065], ["O", 0.5878, 0.1704, 0.4274], ["O", 0.9085, 0.3768, 0.7754], ["O", 0.4783, 0.7409, 0.7922], ["O", 0.477, 0.7231, 0.3696], ["O", 0.1714, 0.3208, 0.6601], ["O", 0.4222, 0.2506, 0.7881], ["O", 0.018, 0.0396, 0.2912], ["Ca", 0.652, 0.8634, 0.4342], ["O", 0.7383, 0.2148, 0.8463], ["H", 0.3475, 0.4854, 0.244], ["H", 0.3079, 0.2044, 0.2137], ["H", 0.3132, 0.0826, 0.2471], ["H", 0.7059, 0.1357, 0.2679], ["H", 0.9697, 0.2069, 0.8663], ["H", 0.4524, 0.1948, 0.899], ["H", 0.7071, 0.6684, 0.8618], ["H", 0.2698, 0.8105, 0.8744]]}, "definitions": "The barrier for holes is the channel's valence edge less the insulator's, and that for electrons is the insulator's conduction edge less the channel's. By our own rule, the glass's valence edge passes over one filled level for every 20 anions, which in oxides usually puts it 0.2 to 0.7 eV under the highest, and with nitrogen can put it further. Its conduction edge passes over up to as many empty levels that are spread over fewer than ten atoms.", "run_times": ["r²SCAN and HSE06 on the channel in our DFT code, 2 runs (3 to 12 atoms): 22 to 28 s each on 16 vCPUs (AMD EPYC, Intel Xeon).", "melt, quench and vibrations of the glass with PET-MAD, 6 runs (104 atoms): 1,608 to 1,800 s each on 4 vCPUs (AMD EPYC).", "r²SCAN relaxation of the glass in our DFT code, 6 runs (104 atoms): 127 to 1,175 s each on 16 vCPUs (AMD EPYC, Intel Xeon).", "levels of the glass in our DFT code, once with HSE06 and twice with dielectric-dependent PBE0, 6 runs (104 atoms): 307 to 960 s each on 16 vCPUs (AMD EPYC, Intel Xeon).", "melt and quench of the film with PET-MAD, 16 runs (125 atoms): 1,939 to 2,838 s each on 4 vCPUs (AMD EPYC).", "relaxation of the sheet on the film with PET-MAD and D3, 16 runs (161 atoms): 454 to 661 s each on 4 vCPUs (AMD EPYC).", "r²SCAN+rVV10 relaxation of the stack in our DFT code, 16 runs (161 atoms): 71 to 257 s each on 16 vCPUs (AMD EPYC, Intel Xeon)."]}